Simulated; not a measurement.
{"formula": "Hf2ZrSe6", "space_group": "C2/m", "property": "spin–orbit splittings at the band edges", "method": {"name": "r²SCAN with spin–orbit coupling", "program": "dft", "known_error": "In our tests on 11 semiconductors with no atom heavier than tellurium, r²SCAN's split-off energies were typically 5% under the measured ones (in Carrier and Wei, arXiv:cond-mat/0403409), while its gaps are usually too narrow, and its spin splittings have had only one test against measurement (Sakano et al., arXiv:1205.3005)."}, "notes": ["The bands, and so the gap, were made self-consistent with spin–orbit coupling, with no atom moved.", "The crystal has an inversion, which with time reversal keeps every level twofold, so no band's spins are split.", "Coordinates of k are in the reciprocal axes of the conventional cell.", "The remaining notes are on the crystal's structure and ground state.", "With spin–orbit coupling a gap in r²SCAN+rVV10 is usually too narrow, so it needn't be nearer the real one than the gap without."], "caution": "The crystal's structure or ground state is in some doubt; see the notes after the results.", "values": {"r²SCAN_gap_without_the_coupling_eV": 0.63, "r²SCAN_gap_with_the_coupling_eV": 0.46, "valence_top_at": "Γ", "conduction_bottom_at": "zone-boundary point k = (1, 0, 0)", "valence_split_off_energy_eV": 0.51, "valence_spin_splitting_meV": 0, "valence_spin_splitting_coefficient_α_eV_Å": 0, "conduction_spin_splitting_meV": 0, "conduction_spin_splitting_coefficient_α_eV_Å": 0}, "structure": {"cell": {"a": 16.725, "b": 3.766, "c": 7.701, "beta": 105.07}, "sites": [["Hf", "4i", 0.333, 0, 0.6664], ["Zr", "2a", 0, 0, 0], ["Se", "4i", 0.1667, 0, 0.0876], ["Se", "4i", 0.1678, 0, 0.5801], ["Se", "4i", 0.4981, 0, 0.7498]], "relaxed_in": "r²SCAN+rVV10", "starting_structure": "a calculated one from the Alexandria database"}, "ground_state": {"method": "r²SCAN+rVV10", "program": "dft", "energy_above_hull_meV_per_atom": 9, "magnetic_order": "none"}, "notes_on_the_results": {"notes": ["Without the coupling, the valence edge at Γ has three levels within 145 meV. With it, the second pair of levels there lies 100 meV lower than the first, and the third 574 meV lower. That fits one threefold level which the crystal field has split, with a split-off energy of 510 meV, though the levels' orbitals weren't examined.", "Without the coupling, the conduction edge isn't a threefold level that lies clear of the other bands, so it gets no split-off energy.", "The remaining notes are on the crystal's structure and ground state.", "At its size, the gap in r²SCAN+rVV10 is typically 20 to 40% too narrow, by our tests, and can be under half the real one."]}, "run_times": {"this_property": ["r²SCAN single point, 2 runs (9 atoms): 8 s (36 k-points) and 21 s (160 k-points) on 4 vCPUs (AMD EPYC).", "r²SCAN single point with band energies (9 atoms, 96 k-points, bands at 178 k-points): 16 s on 16 vCPUs (AMD EPYC).", "r²SCAN single point with band energies, 2 runs (9 atoms, 96 k-points): 17 s (bands at 21 k-points) and 17 s (bands at 11 k-points) on 4 vCPUs (AMD EPYC).", "r²SCAN+SOC single point with band energies (9 atoms, 80 k-points, with a search for the band edges over many further k-points): 25 s on 16 vCPUs (AMD EPYC).", "Together these used 15 vCPU-minutes."]}}